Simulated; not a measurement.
{"fragment": "AlF3", "formula": "AlF3", "face": "γ-TiAl(110)", "about": "Part of a network of reactions for the thermal atomic layer deposition of TiAl on itself. The slab was cut from the crystal at rev-vdW-DF2's lattice (a = 2.808, c = 4.064 Å), and is 8.4 Å thick, with its lowest 57% of atoms held and Al outermost. Its indices are those of the usual four-atom cell, whose a is √2 times that one. In rev-vdW-DF2 it had the lowest surface energy, by only 1 to 3%, of 8 endings of 5 low-index faces that aren't polar, each in its smallest cell, at chemical potentials midway between those of the film's equilibria with its two neighbouring solids. In rev-vdW-DF2's tests of this slab with Cl, CO and an adatom, a finer k-mesh than the energies' moved an energy of adsorption by up to 0.02 eV (1.3%), a wider cell (where the site was the same) by 0.02 eV (1.4%), and more held layers by 0.09 eV (6.0%), where the percentages are of those energies' mean size. The film is taken to be this form of the crystal, though it may grow in another, or be amorphous. The clean slab has no moment in rev-vdW-DF2, but r²SCAN+rVV10 has a magnetic state that is 5 meV an atom lower, which isn't used.", "method": "Plane-wave PAW DFT. rev-vdW-DF2 made the structures and vibrations, from starts that learned potentials proposed, and r²SCAN+rVV10, optB88-vdW and RPBE are single points on those structures. optB88-vdW is close kin to rev-vdW-DF2, so their agreement shows little, and RPBE has no dispersion, so it binds large fragments too weakly. A star marks what is adsorbed. Each fragment is alone in its cell on a clean face, where a film that grows is crowded and rough. Energies are electronic, with no zero-point energy unless they say so. The slab is Al48Ti36, with its lowest 48 atoms held, in a cell of 1.37 nm² by 25 Å, with a dipole correction. Its k-mesh is 2×2 shifted for structures and 3×3 for energies, which are extrapolated from a Gaussian smearing of 0.2 eV. Each energy had a search for lower electronic states. rev-vdW-DF2's also tested for a magnet, and the other methods have spin only where it found one. Free molecules and solids were relaxed in rev-vdW-DF2 too, in cells and meshes of their own, and each method has one cutoff for them and the slab. Atoms count as bonded within 1.22 times the sum of their covalent radii plus 0.1 Å, and hollows of different stacking aren't told apart. Wavenumbers are with the slab held still, so by the reduced mass the stretch of a bond to one of its atoms is too low, by up to about half where that atom is much the lighter.", "search": "The learned potential PET-MAD relaxed 112 starts, which were made by docking it at random sites. It then tried 64 changes to the lowest. Another learned potential relaxed 144 more starts. DFT relaxed 4 of the proposed structures.", "known_errors": ["Against 9 binding energies of H, O and small molecules on Ru, Rh and Ir, derived from measurements, the mean absolute error was 0.33 eV (29% of the mean size) in rev-vdW-DF2, 0.49 (43%) in r²SCAN+rVV10, 0.33 (29%) in optB88-vdW and 0.29 (25%) in RPBE. In rev-vdW-DF2, all of them were too strong. RPBE's error is mostly that of NH₃ and two alkanes, which it binds too weakly or not at all. In rev-vdW-DF2, 7 differences between them of over 0.2 eV (0.61 on average) were 25% off, and 100% had the right sign. So rev-vdW-DF2 missed our pass mark (0.2 eV and 25%, with differences under 50% off and 85% right in sign). Trends between faces are barely tested. No measured case had a halogen, a precursor or a large ligand, or was on Mo or a compound.", "In all 26 whole reactions that were checked against tabulated enthalpies (of metal halides, carbonyls and RuO₄), all four methods put the way from the gaseous precursor to the film too far uphill, by a mean 1.6 to 1.9 eV a molecule (47% to 57% of the mean size). Their spread doesn't show this error, and how it's shared among the steps is unknown.", "A random 75 early fragments were searched again, about three times as hard and from another seed. In rev-vdW-DF2 that found a state over 0.1 eV lower (3% of a mean formation energy) in 6 of them, by at most 0.8 eV. The larger ones among them had had about 50 to 65 starts on PET-MAD, where later ones have 112."], "first_starts_that_became_something_else_on_PET-MAD": {"AlF2* + F*": 7}, "adsorption_energy_eV": {"reaction": "AlF3(g) → AlF3*", "rev-vdW-DF2": -2.18, "r²SCAN+rVV10": -2.48, "optB88-vdW": -2.21, "RPBE": -1.66, "range": "0.82 eV, 38% of their mean size (0.30 eV without RPBE)", "signs": "agree"}, "formation_energy_eV": {"reaction": "Al(solid) + 3 HF(g) → AlF3* + 1.5 H2(g)", "rev-vdW-DF2": -5.9, "r²SCAN+rVV10": -6.27, "optB88-vdW": -6.27, "RPBE": -5.17, "range": "1.10 eV, 19% of their mean size (0.37 eV without RPBE)", "signs": "agree"}, "desorption": {"about": "Whole, by detailed balance with an ideal gas, assuming that every collision sticks with no barrier, on 15 sites a nm². It may react sooner. The adsorbate's atoms vibrate harmonically on a rigid slab, with imaginary modes and those under 50 cm⁻¹ raised to that, which understates the entropy of what is loosely bound.", "°C": [200, 300, 400], "rev-vdW-DF2_zero_point_change_on_adsorbing_eV": 0.01, "free_energy_of_adsorption_at_10_Pa_eV": {"rev-vdW-DF2": [-0.92, -0.67, -0.42], "r²SCAN+rVV10": [-1.22, -0.96, -0.72], "optB88-vdW": [-0.95, -0.69, -0.44], "RPBE": [-0.39, -0.14, 0.11]}, "log10_rate_constant_per_s": {"rev-vdW-DF2": [-5.8, -1.9, 0.8], "r²SCAN+rVV10": [-9.0, -4.6, -1.5], "optB88-vdW": [-6.1, -2.2, 0.5], "RPBE": [-0.2, 2.7, 4.7], "range": [8.8, 7.3, 6.2], "range_without_RPBE": [3.2, 2.7, 2.3]}}, "in_rev-vdW-DF2": {"bonded": "Al to 4 Al and 1 Ti; F to 1 Al (×2)", "bonds_to_the_slab_Å": {"Al1–Al(s)": [2.77, 2.77, 3.04, 3.04], "Al1–Ti(s)": [2.77], "F3–Al(s)": [1.9], "F4–Al(s)": [1.9]}, "own_bonds_Å": {"Al1–F2": 1.68, "Al1–F3": 1.83, "Al1–F4": 1.83}, "bader_charge_e": -1.16, "bader_charges_e": {"Al1": 1.65, "F2": -0.88, "F3": -0.96, "F4": -0.96}, "work_function_eV": {"clean": 4.29, "with_it": 4.86}, "d_band_centre_of_the_bonded_atoms_when_clean_eV": 1.13, "largest_move_of_a_slab_atom_Å": 0.16, "wavenumbers_cm-1": "84 88 122 127 190 204 207 310 374 466 504 770", "poses_and_their_eV_above_it_on_the_structures_mesh": [["Al to 4 Al and 1 Ti; F to 1 Al (×2)", 0.0], ["Al to 4 Al and 1 Ti; F to 1 Al (×2)", 0.05]], "structure_Å": "Al1 0.00 0.00 1.50; F2 0.00 1.15 2.72; F3 1.42 -1.08 1.92; F4 -1.42 -1.08 1.92; Ti(s) 0.00 0.22 -1.26; Al(s) -2.09 -1.22 0.15; Al(s) 2.08 -1.23 0.15; Al(s) -2.06 1.63 -0.03; Al(s) 2.06 1.63 -0.03"}, "run_times": ["a search for a fragment's poses with the learned potential PET-MAD (88 atoms): 547 s on 16 vCPUs (AMD EPYC).", "relaxations with a learned potential, and not DFT (88 atoms): 20 s on one shared H100.", "rev-vdW-DF2 relaxation of a slab, 5 runs (84 to 88 atoms): 24 to 105 s each on 16 vCPUs (AMD EPYC, Intel Xeon).", "rev-vdW-DF2 single point on a slab, with a search for lower electronic states, 3 runs (84 to 88 atoms): 22 to 261 s each on 16 vCPUs (AMD EPYC).", "r²SCAN+rVV10 single point on a slab, with a search for lower electronic states, 2 runs (84 to 88 atoms): 85 to 130 s each on 16 vCPUs (AMD EPYC).", "optB88-vdW single point on a slab, with a search for lower electronic states, 2 runs (84 to 88 atoms): 35 to 51 s each on 16 vCPUs (AMD EPYC).", "RPBE single point on a slab, with a search for lower electronic states, 2 runs (84 to 88 atoms): 26 to 86 s each on 16 vCPUs (AMD EPYC, Intel Xeon).", "rev-vdW-DF2 force constants of an adsorbate by finite differences in the DFT code (88 atoms): 403 s on 16 vCPUs (AMD EPYC)."]}